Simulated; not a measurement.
{"pair": "O–Mg", "atomic_numbers": [8, 12], "series": ["Short-range repulsion between O and another atom", "Short-range repulsion between Mg and another atom"], "about": "The energy of two neutral atoms as they're pushed together, over that of the separate atoms in the same method. It sets how an ion scatters and slows in plasma etching, sputtering and implantation. Each value is that of the lowest electronic state found with the nuclei at rest. A real collision can be too fast to stay in that state, and can eject electrons, and in a solid the neighbours change the last few eV.", "method": "All-electron calculations in PySCF, spin-unrestricted, with scalar relativity (spin-free X2C), Gaussian nuclei, density fitting and no spin–orbit coupling. The basis is Dyall's uncontracted all-electron triple-zeta one, to which we added even-tempered diffuse functions, and d and f functions in its gaps. It has no counterpoise correction. Of the functionals, r²SCAN is the main one, and only ωB97M-V has a term for dispersion.", "search": "At each distance r²SCAN searched the spins and the numbers of filled σ, π, δ and φ orbitals, in the like double-zeta basis, with real orbitals and the symmetry C2v. It moved one electron at a time, tried the neighbouring distances' configurations and orbitals, and tried opposite spins on the two atoms. The other methods ranked up to twelve of its configurations within 2 eV of its lowest, in that basis. Its own lowest few and each of theirs were then run in the triple-zeta basis, where each method gives its lowest. They all start from r²SCAN's orbitals, so they can miss a state that it puts higher or lacks, as where Hartree–Fock would part the two spins further, or slide into another of the same symmetry. No solution's stability was tested, so one may be a saddle point, and too high. For each free atom, up to eight within 2 eV were run in every method. A d-block atom was also run from every high-spin filling of its s and d orbitals, and of their hybrids. Under about 100 eV, Hartree–Fock then made a like search of its own for the pair, and gives the lower of its two results. MP2 and CCSD(T) weren't run on that search's states.", "correlated_methods": "CCSD(T) is unrestricted MP2 in the triple-zeta basis, plus the difference between CCSD(T) and MP2 in the double-zeta one, without its highest empty orbitals. For the pair it's the lowest over the configurations that are lowest in r²SCAN, ωB97M-V or MP2. A run with an amplitude over 0.6 has broken down, and isn't counted, for the pair or for an atom. CCSD(T) also needs the same Hartree–Fock determinant in both bases. So under 100 eV it isn't given where a jump in the difference between their MP2 correlation energies suggests otherwise, as at about 0.2% of points. MP2 and CCSD(T) correlate all 20 electrons.", "formulas": "ZBL, Kr–C and Molière aren't calculations of this pair. They're the general screened Coulomb formulas that simulators of sputtering and implantation use, with the last two on Firsov's screening length, as in SDTrimSP's manual (Mutzke et al., report IPP 2019-02).", "numerical_checks": "A sample of 89 pairs was searched again, about twice as widely. Atoms with open d shells are the hardest to search, and there is one such atom in 39 of those pairs, and two in 14. Of the sample's 1845 distances, the second search was over 0.05 eV lower at 5 (at worst by 0.08 eV, for Mg–La at 2.2 Å, or 4% of its energy of 2.11 eV), and the first at 4 (at worst by 0.12 eV, for Br–Zr at 2 Å, or 7.1% of its energy of -1.67 eV). At 24 test geometries of 12 pairs, a much finer grid, exact integrals on the same density, and dropping fewer nearly dependent functions each moved r²SCAN's repulsion by at most 0.004 eV, and at most 0.7%.", "lab_check": "This sort of pair hasn't been checked against measurements, which we have only for pairs of noble gases. Pairs of noble gases missed our check against 26 curves of 14 pairs, which were fitted to the scattering of fast beams between 1954 and 1974, and mostly come from one review (Leonas, Sov. Phys. Usp. 15, 266 (1973)). At the middles of those curves, from 0.4 to 78 eV, r²SCAN's closest approach is off by a mean 5.4% (the mark was 5%, the signed mean is +3.7% and the worst 13%), CCSD(T)'s by 5.4% and the ZBL formula's by 9.7%. In its changes between pairs, of a mean 0.61 Å, r²SCAN is off by 21% (the mark was a third), with the right sign in 219 of the 222 over 0.1 Å.", "doubts": ["Some of these results are doubtful; see the notes after them."], "free_atoms_in_r²SCAN": {"O": {"spin": 2, "highest_filled_level_eV": -7.9}, "Mg": {"spin": 0, "highest_filled_level_eV": -4.82}}, "energies_eV": [{"distance_Å": 0.07, "r²SCAN": 12393.9, "LDA": 12388.6, "PBE0": 12394.8, "ωB97M-V": 12397.6, "Hartree–Fock": 12400.4, "MP2": 12396.3, "ZBL": 11980.4, "Kr–C": 12531.1, "Molière": 11920.6}, {"distance_Å": 0.1, "r²SCAN": 7348.1, "LDA": 7341.7, "PBE0": 7348.0, "ωB97M-V": 7350.5, "Hartree–Fock": 7352.9, "MP2": 7349.0, "CCSD(T)": 7349.4, "ZBL": 7049.5, "Kr–C": 7425.6, "Molière": 7082.9}, {"distance_Å": 0.125, "r²SCAN": 5156.7, "LDA": 5149.7, "PBE0": 5156.4, "ωB97M-V": 5158.4, "Hartree–Fock": 5160.9, "MP2": 5157.2, "CCSD(T)": 5157.5, "ZBL": 4933.3, "Kr–C": 5224.4, "Molière": 4993.6}, {"distance_Å": 0.15, "r²SCAN": 3806.2, "LDA": 3798.8, "PBE0": 3805.5, "ωB97M-V": 3807.1, "Hartree–Fock": 3811.1, "MP2": 3806.2, "CCSD(T)": 3806.5, "ZBL": 3622.5, "Kr–C": 3859.7, "Molière": 3694.6}, {"distance_Å": 0.2, "r²SCAN": 2302.8, "LDA": 2295.6, "PBE0": 2302.1, "ωB97M-V": 2303.4, "Hartree–Fock": 2307.7, "MP2": 2303.3, "CCSD(T)": 2303.6, "ZBL": 2143.3, "Kr–C": 2319.6, "Molière": 2226.8}, {"distance_Å": 0.25, "r²SCAN": 1507.8, "LDA": 1501.8, "PBE0": 1507.5, "ωB97M-V": 1508.7, "Hartree–Fock": 1513.1, "MP2": 1509.0, "CCSD(T)": 1509.2, "ZBL": 1374.0, "Kr–C": 1516.3, "Molière": 1464.4}, {"distance_Å": 0.3, "r²SCAN": 1021.0, "LDA": 1015.9, "PBE0": 1021.0, "ωB97M-V": 1021.9, "Hartree–Fock": 1026.5, "MP2": 1022.2, "CCSD(T)": 1022.3, "ZBL": 928.8, "Kr–C": 1047.1, "Molière": 1022.6}, {"distance_Å": 0.35, "r²SCAN": 704.8, "LDA": 700.2, "PBE0": 704.7, "ωB97M-V": 705.5, "Hartree–Fock": 709.7, "MP2": 705.6, "CCSD(T)": 705.8, "ZBL": 652.6, "Kr–C": 751.4, "Molière": 746.3}, {"distance_Å": 0.4, "r²SCAN": 495.3, "LDA": 491.2, "PBE0": 495.1, "ωB97M-V": 495.8, "Hartree–Fock": 499.2, "MP2": 495.8, "CCSD(T)": 496.0, "ZBL": 472.5, "Kr–C": 554.9, "Molière": 563.1}, {"distance_Å": 0.45, "r²SCAN": 354.6, "LDA": 350.8, "PBE0": 354.3, "ωB97M-V": 354.9, "Hartree–Fock": 357.8, "MP2": 354.8, "CCSD(T)": 355.0, "ZBL": 350.5, "Kr–C": 419.0, "Molière": 435.9}, {"distance_Å": 0.5, "r²SCAN": 258.7, "LDA": 255.2, "PBE0": 258.3, "ωB97M-V": 258.9, "Hartree–Fock": 261.4, "MP2": 258.7, "CCSD(T)": 258.9, "ZBL": 265.3, "Kr–C": 322.1, "Molière": 344.3}, {"distance_Å": 0.6, "r²SCAN": 145.7, "LDA": 142.6, "PBE0": 145.3, "ωB97M-V": 145.8, "Hartree–Fock": 147.9, "MP2": 145.6, "CCSD(T)": 145.8, "ZBL": 159.5, "Kr–C": 198.7, "Molière": 224.4}, {"distance_Å": 0.7, "r²SCAN": 88.46, "LDA": 85.83, "PBE0": 88.14, "ωB97M-V": 88.51, "Hartree–Fock": 90.49, "MP2": 88.47, "CCSD(T)": 88.65, "ZBL": 100.8, "Kr–C": 128.1, "Molière": 152.4}, {"distance_Å": 0.8, "r²SCAN": 57.41, "LDA": 55.18, "PBE0": 57.21, "ωB97M-V": 57.42, "Hartree–Fock": 59.48, "MP2": 57.51, "CCSD(T)": 57.67, "ZBL": 66.18, "Kr–C": 85.56, "Molière": 106.4}, {"distance_Å": 0.9, "r²SCAN": 38.46, "LDA": 36.47, "PBE0": 38.44, "ωB97M-V": 38.54, "Hartree–Fock": 40.96, "MP2": 38.85, "CCSD(T)": 38.92, "ZBL": 44.73, "Kr–C": 58.77, "Molière": 75.73}, {"distance_Å": 1.0, "r²SCAN": 24.51, "LDA": 22.72, "PBE0": 24.65, "ωB97M-V": 24.85, "Hartree–Fock": 26.77, "MP2": 24.98, "CCSD(T)": 24.98, "ZBL": 30.95, "Kr–C": 41.3, "Molière": 54.68}, {"distance_Å": 1.1, "r²SCAN": 13.95, "LDA": 12.54, "PBE0": 14.19, "ωB97M-V": 14.47, "Hartree–Fock": 15.84, "MP2": 14.37, "CCSD(T)": 14.44, "ZBL": 21.83, "Kr–C": 29.59, "Molière": 39.92}, {"distance_Å": 1.2, "r²SCAN": 6.943, "LDA": 5.623, "PBE0": 7.253, "ωB97M-V": 7.505, "Hartree–Fock": 8.807, "MP2": 7.478, "CCSD(T)": 7.442, "ZBL": 15.64, "Kr–C": 21.53, "Molière": 29.4}, {"distance_Å": 1.3, "r²SCAN": 2.502, "LDA": 1.238, "PBE0": 2.868, "ωB97M-V": 3.073, "Hartree–Fock": 4.438, "MP2": 3.173, "CCSD(T)": 3.008, "ZBL": 11.37, "Kr–C": 15.87, "Molière": 21.81}, {"distance_Å": 1.4, "r²SCAN": -0.179, "LDA": -1.379, "PBE0": 0.226, "ωB97M-V": 0.387, "Hartree–Fock": 1.816, "MP2": 0.575, "CCSD(T)": 0.324, "ZBL": 8.361, "Kr–C": 11.83, "Molière": 16.28}, {"distance_Å": 1.5, "r²SCAN": -1.69, "LDA": -2.826, "PBE0": -1.259, "ωB97M-V": -1.116, "Hartree–Fock": 0.317, "MP2": -0.919, "CCSD(T)": -1.197, "ZBL": 6.22, "Kr–C": 8.891, "Molière": 12.21}], "closest_approach": {"about": "The turning point of a head-on collision with that energy in the centre-of-mass frame, by interpolating each method's energies.", "values": [{"energy_eV": 1, "distance_Å": {"r²SCAN": 1.349, "LDA": 1.307, "PBE0": 1.365, "ωB97M-V": 1.372, "Hartree–Fock": 1.442, "MP2": 1.38, "CCSD(T)": 1.369, "ZBL": 2.204, "Kr–C": 2.34, "Molière": 2.426}, "formulas'_errors_in_%_of_r²SCAN's_distance": {"ZBL": 63.4, "Kr–C": 73.4, "Molière": 79.8}, "of_the_methods_but_Hartree–Fock": {"spread_in_%_of_r²SCAN's_distance": 5.4, "against_ZBL": "all stop the atoms closer together"}}, {"energy_eV": 3, "distance_Å": {"r²SCAN": 1.286, "LDA": 1.254, "PBE0": 1.296, "ωB97M-V": 1.302, "Hartree–Fock": 1.349, "MP2": 1.305, "CCSD(T)": 1.3, "ZBL": 1.762, "Kr–C": 1.904, "Molière": 2.009}, "formulas'_errors_in_%_of_r²SCAN's_distance": {"ZBL": 37.1, "Kr–C": 48.0, "Molière": 56.2}, "of_the_methods_but_Hartree–Fock": {"spread_in_%_of_r²SCAN's_distance": 4.0, "against_ZBL": "all stop the atoms closer together"}}, {"energy_eV": 10, "distance_Å": {"r²SCAN": 1.151, "LDA": 1.132, "PBE0": 1.155, "ωB97M-V": 1.159, "Hartree–Fock": 1.18, "MP2": 1.158, "CCSD(T)": 1.158, "ZBL": 1.341, "Kr–C": 1.458, "Molière": 1.571}, "formulas'_errors_in_%_of_r²SCAN's_distance": {"ZBL": 16.5, "Kr–C": 26.7, "Molière": 36.5}, "of_the_methods_but_Hartree–Fock": {"spread_in_%_of_r²SCAN's_distance": 2.3, "against_ZBL": "all stop the atoms closer together"}}, {"energy_eV": 30, "distance_Å": {"r²SCAN": 0.957, "LDA": 0.943, "PBE0": 0.958, "ωB97M-V": 0.959, "Hartree–Fock": 0.975, "MP2": 0.961, "CCSD(T)": 0.961, "ZBL": 1.009, "Kr–C": 1.096, "Molière": 1.193}, "formulas'_errors_in_%_of_r²SCAN's_distance": {"ZBL": 5.4, "Kr–C": 14.5, "Molière": 24.7}, "of_the_methods_but_Hartree–Fock": {"spread_in_%_of_r²SCAN's_distance": 1.8, "against_ZBL": "all stop the atoms closer together"}}, {"energy_eV": 100, "distance_Å": {"r²SCAN": 0.674, "LDA": 0.668, "PBE0": 0.673, "ωB97M-V": 0.674, "Hartree–Fock": 0.678, "MP2": 0.674, "CCSD(T)": 0.674, "ZBL": 0.702, "Kr–C": 0.76, "Molière": 0.818}, "formulas'_errors_in_%_of_r²SCAN's_distance": {"ZBL": 4.1, "Kr–C": 12.8, "Molière": 21.3}, "of_the_methods_but_Hartree–Fock": {"spread_in_%_of_r²SCAN's_distance": 0.9, "against_ZBL": "all stop the atoms closer together"}}, {"energy_eV": 300, "distance_Å": {"r²SCAN": 0.4762, "LDA": 0.4742, "PBE0": 0.476, "ωB97M-V": 0.4763, "Hartree–Fock": 0.4777, "MP2": 0.4762, "CCSD(T)": 0.4763, "ZBL": 0.4775, "Kr–C": 0.514, "Molière": 0.531}, "formulas'_errors_in_%_of_r²SCAN's_distance": {"ZBL": 0.3, "Kr–C": 8.0, "Molière": 11.5}, "of_the_methods_but_Hartree–Fock": {"spread_in_%_of_r²SCAN's_distance": 0.4, "against_ZBL": "all stop the atoms closer together"}}, {"energy_eV": 1000, "distance_Å": {"r²SCAN": 0.3028, "LDA": 0.3021, "PBE0": 0.3027, "ωB97M-V": 0.3029, "Hartree–Fock": 0.3035, "MP2": 0.3029, "CCSD(T)": 0.3029, "ZBL": 0.2901, "Kr–C": 0.3066, "Molière": 0.3034}, "formulas'_errors_in_%_of_r²SCAN's_distance": {"ZBL": -4.2, "Kr–C": 1.3, "Molière": 0.2}, "of_the_methods_but_Hartree–Fock": {"spread_in_%_of_r²SCAN's_distance": 0.3, "against_ZBL": "all stop the atoms farther apart"}}, {"energy_eV": 3000, "distance_Å": {"r²SCAN": 0.1723, "LDA": 0.1721, "PBE0": 0.1723, "ωB97M-V": 0.1723, "Hartree–Fock": 0.1725, "MP2": 0.1723, "CCSD(T)": 0.1723, "ZBL": 0.1669, "Kr–C": 0.1734, "Molière": 0.1693}, "formulas'_errors_in_%_of_r²SCAN's_distance": {"ZBL": -3.2, "Kr–C": 0.7, "Molière": -1.8}, "of_the_methods_but_Hartree–Fock": {"spread_in_%_of_r²SCAN's_distance": 0.2, "against_ZBL": "all stop the atoms farther apart"}}]}, "momentum_transfer_cross_section": {"about": "The classical scattering integral of 1 − cos θ over the impact area, at that energy in the centre-of-mass frame, by our own quadrature. A calculated curve counts only where it's positive, so the pair's attraction is left out. The nuclear stopping is the energy that the moving atom loses to one at rest, integrated over the impact area, and so is that area times half its loss in a head-on collision. It's for the elements' mean masses, and leaves out electronic stopping.", "values": [{"energy_eV": 100, "area_Å²": {"r²SCAN": 1.85, "LDA": 1.82, "PBE0": 1.85, "ωB97M-V": 1.85, "Hartree–Fock": 1.89, "MP2": 1.86, "CCSD(T)": 1.86, "ZBL": 1.97, "Kr–C": 2.32, "Molière": 2.74}, "formulas'_errors_in_%_of_r²SCAN's_area": {"ZBL": 6.3, "Kr–C": 25.2, "Molière": 47.6}, "nuclear_stopping": {"O on Mg": {"energy_in_the_laboratory_eV": 166, "eV_Å²": {"r²SCAN": 147.0, "ZBL": 157.0}}, "Mg on O": {"energy_in_the_laboratory_eV": 252, "eV_Å²": {"r²SCAN": 224.0, "ZBL": 238.0}}}}, {"energy_eV": 300, "area_Å²": {"r²SCAN": 0.927, "LDA": 0.917, "PBE0": 0.925, "ωB97M-V": 0.927, "Hartree–Fock": 0.934, "MP2": 0.926, "CCSD(T)": 0.927, "ZBL": 0.959, "Kr–C": 1.12, "Molière": 1.25}, "formulas'_errors_in_%_of_r²SCAN's_area": {"ZBL": 3.4, "Kr–C": 20.8, "Molière": 34.8}, "nuclear_stopping": {"O on Mg": {"energy_in_the_laboratory_eV": 497, "eV_Å²": {"r²SCAN": 221.0, "ZBL": 228.0}}, "Mg on O": {"energy_in_the_laboratory_eV": 756, "eV_Å²": {"r²SCAN": 335.0, "ZBL": 347.0}}}}, {"energy_eV": 1000, "area_Å²": {"r²SCAN": 0.401, "LDA": 0.399, "PBE0": 0.401, "ωB97M-V": 0.402, "Hartree–Fock": 0.403, "MP2": 0.402, "CCSD(T)": 0.402, "ZBL": 0.382, "Kr–C": 0.435, "Molière": 0.443}, "formulas'_errors_in_%_of_r²SCAN's_area": {"ZBL": -4.9, "Kr–C": 8.3, "Molière": 10.3}, "nuclear_stopping": {"O on Mg": {"energy_in_the_laboratory_eV": 1658, "eV_Å²": {"r²SCAN": 319.0, "ZBL": 303.0}}, "Mg on O": {"energy_in_the_laboratory_eV": 2519, "eV_Å²": {"r²SCAN": 484.0, "ZBL": 460.0}}}}, {"energy_eV": 3000, "area_Å²": {"r²SCAN": 0.152, "LDA": 0.152, "PBE0": 0.152, "ωB97M-V": 0.152, "Hartree–Fock": 0.153, "MP2": 0.152, "CCSD(T)": 0.152, "ZBL": 0.141, "Kr–C": 0.155, "Molière": 0.15}, "formulas'_errors_in_%_of_r²SCAN's_area": {"ZBL": -7.8, "Kr–C": 1.5, "Molière": -1.6}, "nuclear_stopping": {"O on Mg": {"energy_in_the_laboratory_eV": 4975, "eV_Å²": {"r²SCAN": 363.0, "ZBL": 335.0}}, "Mg on O": {"energy_in_the_laboratory_eV": 7557, "eV_Å²": {"r²SCAN": 551.0, "ZBL": 508.0}}}}]}, "electronic_states": {"about": "In r²SCAN. The screening is the energy as a share of the bare nuclei's repulsion. The spin is the excess of electrons with one spin over those with the other, or 2S. Where S² is well over S(S + 1), the determinant mixes several spin states, and its spin needn't be the true ground state's. Other methods' spins are given where their lowest configuration's differs. A dipole is positive if the second atom's end is. The next configuration's energy is over the lowest's, and is given only where one that was run lies within 1 eV. It has to differ in its numbers of σ, π, δ or φ electrons, or of doubly filled orbitals.", "values": [{"distance_Å": 0.07, "screening": 0.628, "electrons": "12 σ, 8 π", "spin": 2, "S²": 2.0, "highest_filled_level_eV": -2.36, "dipole_D": 4.14, "next_configuration_eV": 0.33, "starts_tried": 16}, {"distance_Å": 0.1, "screening": 0.532, "electrons": "12 σ, 8 π", "spin": 2, "S²": 2.0, "highest_filled_level_eV": -2.28, "dipole_D": 3.59, "next_configuration_eV": 0.68, "starts_tried": 14}, {"distance_Å": 0.125, "screening": 0.466, "electrons": "12 σ, 8 π", "spin": 0, "S²": 0.42, "highest_filled_level_eV": -1.96, "dipole_D": 2.06, "spin_in_other_methods": {"Hartree–Fock": 2, "MP2": 2, "CCSD(T)": 2}, "next_configuration_eV": 0.47, "starts_tried": 12}, {"distance_Å": 0.15, "screening": 0.413, "electrons": "12 σ, 8 π", "spin": 0, "S²": 0.0, "highest_filled_level_eV": -3.56, "dipole_D": -0.68, "starts_tried": 6}, {"distance_Å": 0.2, "screening": 0.333, "electrons": "12 σ, 8 π", "spin": 0, "S²": 0.0, "highest_filled_level_eV": -9.9, "dipole_D": -1.13, "starts_tried": 6}, {"distance_Å": 0.25, "screening": 0.273, "electrons": "12 σ, 8 π", "spin": 0, "S²": 0.0, "highest_filled_level_eV": -8.83, "dipole_D": -0.82, "starts_tried": 5}, {"distance_Å": 0.3, "screening": 0.222, "electrons": "12 σ, 8 π", "spin": 0, "S²": 0.0, "highest_filled_level_eV": -7.71, "dipole_D": -0.24, "starts_tried": 10}, {"distance_Å": 0.35, "screening": 0.178, "electrons": "12 σ, 8 π", "spin": 0, "S²": 0.0, "highest_filled_level_eV": -6.81, "dipole_D": -0.5, "starts_tried": 10}, {"distance_Å": 0.4, "screening": 0.143, "electrons": "12 σ, 8 π", "spin": 0, "S²": 0.0, "highest_filled_level_eV": -5.72, "dipole_D": -1.4, "starts_tried": 7}, {"distance_Å": 0.45, "screening": 0.115, "electrons": "12 σ, 8 π", "spin": 0, "S²": 0.0, "highest_filled_level_eV": -5.1, "dipole_D": -2.16, "starts_tried": 7}, {"distance_Å": 0.5, "screening": 0.0936, "electrons": "12 σ, 8 π", "spin": 0, "S²": 0.0, "highest_filled_level_eV": -4.78, "dipole_D": -2.61, "starts_tried": 7}, {"distance_Å": 0.6, "screening": 0.0632, "electrons": "12 σ, 8 π", "spin": 0, "S²": 0.0, "highest_filled_level_eV": -4.53, "dipole_D": -2.92, "starts_tried": 7}, {"distance_Å": 0.7, "screening": 0.0448, "electrons": "12 σ, 8 π", "spin": 0, "S²": 0.0, "highest_filled_level_eV": -4.47, "dipole_D": -2.9, "starts_tried": 7}, {"distance_Å": 0.8, "screening": 0.0332, "electrons": "12 σ, 8 π", "spin": 0, "S²": 0.0, "highest_filled_level_eV": -4.45, "dipole_D": -2.77, "starts_tried": 8}, {"distance_Å": 0.9, "screening": 0.025, "electrons": "12 σ, 8 π", "spin": 0, "S²": 0.0, "highest_filled_level_eV": -4.45, "dipole_D": -1.9, "starts_tried": 8}, {"distance_Å": 1.0, "screening": 0.0177, "electrons": "12 σ, 8 π", "spin": 0, "S²": 0.48, "highest_filled_level_eV": -4.57, "dipole_D": 0.53, "next_configuration_eV": 0.82, "starts_tried": 7}, {"distance_Å": 1.1, "screening": 0.0111, "electrons": "12 σ, 8 π", "spin": 0, "S²": 0.66, "highest_filled_level_eV": -4.72, "dipole_D": 1.73, "next_configuration_eV": 0.57, "starts_tried": 7}, {"distance_Å": 1.2, "screening": 0.00603, "electrons": "12 σ, 8 π", "spin": 0, "S²": 0.57, "highest_filled_level_eV": -4.93, "dipole_D": 2.9, "next_configuration_eV": 0.67, "starts_tried": 8}, {"distance_Å": 1.3, "screening": 0.00235, "electrons": "12 σ, 8 π", "spin": 0, "S²": 0.46, "highest_filled_level_eV": -5.19, "dipole_D": 4.05, "next_configuration_eV": 0.82, "starts_tried": 8}, {"distance_Å": 1.4, "screening": -0.000181, "electrons": "12 σ, 8 π", "spin": 0, "S²": 0.4, "highest_filled_level_eV": -5.42, "dipole_D": 4.9, "next_configuration_eV": 0.91, "starts_tried": 8}, {"distance_Å": 1.5, "screening": -0.00183, "electrons": "12 σ, 8 π", "spin": 0, "S²": 0.39, "highest_filled_level_eV": -5.62, "dipole_D": 5.43, "next_configuration_eV": 0.94, "starts_tried": 8}]}, "convergence_with_the_basis": [{"distance_Å": 0.15, "r²SCAN_eV": {"double_zeta": 3818.7, "triple_zeta": 3806.2, "quadruple_zeta": 3805.9}, "triple_over_quadruple_in_%": 0.0}, {"distance_Å": 0.5, "r²SCAN_eV": {"double_zeta": 261.2, "triple_zeta": 258.7, "quadruple_zeta": 258.5}, "triple_over_quadruple_in_%": 0.1}, {"distance_Å": 1.0, "r²SCAN_eV": {"double_zeta": 24.73, "triple_zeta": 24.51, "quadruple_zeta": 24.49}, "triple_over_quadruple_in_%": 0.1}, {"distance_Å": 1.3, "r²SCAN_eV": {"double_zeta": 2.557, "triple_zeta": 2.502, "quadruple_zeta": 2.5}, "triple_over_quadruple_in_%": 0.1}], "against_VASP": {"about": "How close VASP's PAW files can come. These are other runs than those above: r²SCAN without spin and with Fermi smearing of 0.3 eV, for the pair and its atoms, so that both codes treat spin and occupations alike. The values are free energies. VASP had its PBE-made files, a cubic box of 11 Å and the stated cutoff. Its error is against PySCF with all electrons, and includes those of its frozen cores, its overlapping spheres, its cutoff and its box, and that of PySCF's basis. The box's reached 3.5% in tests with Cs, at 3 eV. VASP's error is given as a percentage only where the all-electron repulsion is over 3 eV. A null is a run that didn't converge or finish, as VASP's may not where its spheres overlap far.", "values": [{"distance_Å": 0.6, "all_electrons_eV": 143.9, "VASP_eV": {"O and Mg at 400 eV": 107.2, "O and Mg_pv at 500 eV": 193.5, "O_h_GW and Mg_sv_GW at 900 eV": 169.1}, "error_in_%": {"O and Mg at 400 eV": -25.5, "O and Mg_pv at 500 eV": 34.5, "O_h_GW and Mg_sv_GW at 900 eV": 17.5}}, {"distance_Å": 0.7, "all_electrons_eV": 86.71, "VASP_eV": {"O and Mg at 400 eV": 75.54, "O and Mg_pv at 500 eV": 112.0, "O_h_GW and Mg_sv_GW at 900 eV": 96.28}, "error_in_%": {"O and Mg at 400 eV": -12.9, "O and Mg_pv at 500 eV": 29.2, "O_h_GW and Mg_sv_GW at 900 eV": 11.0}}, {"distance_Å": 0.8, "all_electrons_eV": 55.67, "VASP_eV": {"O and Mg at 400 eV": 53.36, "O and Mg_pv at 500 eV": 66.71, "O_h_GW and Mg_sv_GW at 900 eV": 58.87}, "error_in_%": {"O and Mg at 400 eV": -4.1, "O and Mg_pv at 500 eV": 19.8, "O_h_GW and Mg_sv_GW at 900 eV": 5.8}}, {"distance_Å": 0.9, "all_electrons_eV": 36.71, "VASP_eV": {"O and Mg at 400 eV": 36.39, "O and Mg_pv at 500 eV": 40.48, "O_h_GW and Mg_sv_GW at 900 eV": 37.77}, "error_in_%": {"O and Mg at 400 eV": -0.9, "O and Mg_pv at 500 eV": 10.3, "O_h_GW and Mg_sv_GW at 900 eV": 2.9}}, {"distance_Å": 1.0, "all_electrons_eV": 22.87, "VASP_eV": {"O and Mg at 400 eV": 22.97, "O and Mg_pv at 500 eV": 23.89, "O_h_GW and Mg_sv_GW at 900 eV": 23.34}, "error_in_%": {"O and Mg at 400 eV": 0.5, "O and Mg_pv at 500 eV": 4.5, "O_h_GW and Mg_sv_GW at 900 eV": 2.1}}, {"distance_Å": 1.1, "all_electrons_eV": 12.51, "VASP_eV": {"O and Mg at 400 eV": 12.87, "O and Mg_pv at 500 eV": 12.96, "O_h_GW and Mg_sv_GW at 900 eV": 12.76}, "error_in_%": {"O and Mg at 400 eV": 2.9, "O and Mg_pv at 500 eV": 3.6, "O_h_GW and Mg_sv_GW at 900 eV": 2.0}}, {"distance_Å": 1.2, "all_electrons_eV": 5.408, "VASP_eV": {"O and Mg at 400 eV": 5.807, "O and Mg_pv at 500 eV": 5.773, "O_h_GW and Mg_sv_GW at 900 eV": 5.555}, "error_in_%": {"O and Mg at 400 eV": 7.4, "O and Mg_pv at 500 eV": 6.8, "O_h_GW and Mg_sv_GW at 900 eV": 2.7}}, {"distance_Å": 1.3, "all_electrons_eV": 0.878, "VASP_eV": {"O and Mg at 400 eV": 1.179, "O and Mg_pv at 500 eV": 1.16, "O_h_GW and Mg_sv_GW at 900 eV": 0.964}}, {"distance_Å": 1.4, "all_electrons_eV": -1.861, "VASP_eV": {"O and Mg at 400 eV": -1.675, "O and Mg_pv at 500 eV": -1.671, "O_h_GW and Mg_sv_GW at 900 eV": -1.807}}, {"distance_Å": 1.5, "all_electrons_eV": -3.426, "VASP_eV": {"O and Mg at 400 eV": -3.321, "O and Mg_pv at 500 eV": -3.303, "O_h_GW and Mg_sv_GW at 900 eV": -3.391}}, {"distance_Å": 1.6, "all_electrons_eV": -4.237, "VASP_eV": {"O and Mg at 400 eV": -4.177, "O and Mg_pv at 500 eV": -4.16, "O_h_GW and Mg_sv_GW at 900 eV": -4.217}}, {"distance_Å": 1.8, "all_electrons_eV": -4.619, "VASP_eV": {"O and Mg at 400 eV": -4.59, "O and Mg_pv at 500 eV": -4.583, "O_h_GW and Mg_sv_GW at 900 eV": -4.609}}]}, "notes_on_the_results": {"doubts": ["At 1.4, 1.5 Å a coupled-cluster amplitude is over 0.25, so one determinant describes the pair poorly, and MP2 and CCSD(T) are less sure there."]}, "run_times": ["a free atom's levels in PySCF, in r²SCAN and then Hartree–Fock, to choose its frozen core, 2 runs (1 atoms): 2 s each on 16 vCPUs (AMD EPYC).", "all-electron runs of a free atom in PySCF: a search of its configurations in r²SCAN, and then LDA, PBE0, ωB97M-V, Hartree–Fock, MP2 and CCSD(T), 2 runs (1 atoms): 5 to 51 s each on 16 vCPUs (AMD EPYC).", "all-electron runs of the pair at each distance in PySCF: a search of its configurations in r²SCAN, and then LDA, PBE0, ωB97M-V, Hartree–Fock, MP2 and CCSD(T) (2 atoms): 789 s on 16 vCPUs (Intel Xeon).", "a search of the pair's configurations, in all-electron Hartree–Fock in PySCF (2 atoms): 30 s on 16 vCPUs (Intel Xeon).", "all-electron r²SCAN single points without spin in PySCF, of the pair and its atoms (2 atoms): 36 s on 16 vCPUs (AMD EPYC)."]}